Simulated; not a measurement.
{"formula": "K3TlPa2Se6", "space_group": "C2/m", "property": "refractive index and optical absorption", "method": {"name": "r²SCAN+rVV10 by independent particles, moved to HSE06's gap, without excitons, local fields, phonons or spin–orbit coupling", "program": "dft", "known_error": "We have no test on magnets, and in our tests on 54 other crystals with direct gaps over 1.2 eV, it missed the refractive index measured below the gap by 3% on average."}, "notes": ["Spin–orbit coupling, which is left out, splits a partly filled f shell, and may change the gap and this spectrum markedly.", "The onsets share the error of HSE06's gap. We have no test on such magnets, and in our tests on four magnetic dioxides of actinides HSE06 missed the measured gap by 0.3 eV on average.", "The remaining notes are on the crystal's structure and ground state.", "Few compounds of Pa have been made, so a missing competing phase is likelier than usual.", "A partly filled 5f shell has several states in r²SCAN, and a calculation can end in one that is up to 0.1 eV per atom above the lowest, with another gap and another ranking of the magnetic orders.", "r²SCAN puts the filled 5f levels of protactinium too high and the empty ones too low, so the real gap may be much wider than r²SCAN's.", "With spin–orbit coupling a gap in r²SCAN+rVV10 is usually too narrow, so it needn't be nearer the real one than the gap without.", "r²SCAN+rVV10 can choose the wrong magnetic order, or give one to a crystal that really has none."], "caution": "Some of these results are doubtful; see the notes after them.", "values": {"refractive_index_at_long_wavelengths": 2.26, "electronic_permittivity": 5.09, "refractive_index_at_589_nm": 2.41, "refractive_index_at_589_nm_by_polarisation": {"at 31° from c": 2.23, "along b": 2.44, "at 44° from a": 2.55}, "birefringence_at_long_wavelengths": 0.215, "birefringence_at_589_nm": 0.32, "abbe_number": null, "onset_of_direct_absorption_at_1_per_μm_eV": 2.22, "onset_above_band_gap_eV": 0.34, "onset_of_direct_absorption_at_10_per_μm_eV": 3.73, "direct_absorption_at_589_nm_per_μm": 0, "efficiency_of_an_ideal_solar_cell_0.5_μm_thick_by_direct_absorption_percent": 12.5}, "structure": {"cell": {"a": 19.376, "b": 4.318, "c": 9.192, "beta": 103.36}, "sites": [["K", "2a", 0, 0, 0], ["K", "4i", 0.3481, 0, 0.6611], ["Tl", "2c", 0, 0, 0.5], ["Pa", "4i", 0.3332, 0, 0.1671], ["Se", "4i", 0.1755, 0, 0.6303], ["Se", "4i", 0.1763, 0, 0.0581], ["Se", "4i", 0.4767, 0, 0.2356]], "relaxed_in": "r²SCAN+rVV10", "starting_structure": "a calculated one from the Alexandria database"}, "ground_state": {"method": "r²SCAN+rVV10", "program": "dft", "energy_above_hull_meV_per_atom": 35, "magnetic_order": "antiferromagnetic"}, "notes_on_the_results": {"notes": ["Every transition is moved up by 1.44 eV, which makes the least direct gap 2.17 eV, as in HSE06. The band gap in HSE06 is 1.87 eV, and without phonons nothing is absorbed between the two.", "The transition across r²SCAN+rVV10's least direct gap is forbidden or nearly so: its Kane energy 2|p|²/m is under 0.01 eV. The first transition at that point whose mean Kane energy is 1 eV or more lies 2.52 eV higher.", "Some polarisation reaches 1 per μm at 2.19 eV, and at 2.52 eV all of them do, a spread of 0.33 eV. The first polarisation lies at 44° from a and the last at 11° from c, 64° apart.", "Up to 9 eV, the mean ε₂, smoothed by 0.1 eV, has peaks of 0.48 at 2.4 eV, 6.5 at 5.1 eV and 8.0 at 6.5 eV.", "The mean index rises by 0.0306 from 656 to 486 nm, for an Abbe number of 46.2, which doesn't count, since the crystal absorbs at or near those wavelengths.", "Sunlight (AM1.5G) offers 17.6 mA/cm² above the band gap of 1.87 eV, of which a film 500 nm thick on a mirror, with no reflection at its front, absorbs 8.7 by direct transitions. With only the radiative loss of a perfect absorber with that gap, a film's efficiency would be 12.5%. That is as uncertain as the absorption near the edge.", "The shift exceeds the gap that it corrects, so the strength of the absorption near the edge is uncertain. Where that absorption is strong, the index is uncertain too, even at long wavelengths. In a magnet one shift for all transitions is crude, and those within an ion's own shell, which colour many such crystals, are missing. With Tl and Pa, spin–orbit coupling could lower the edge by anything from almost nothing to about 1.2 eV, and no value from this spectrum is corrected for that. If p, d or f levels of Tl and Pa form a band edge, spin–orbit coupling mixes them, which can brighten a weak or forbidden transition, though not one that parity forbids, and can shrink the spread between polarisations. r²SCAN+rVV10 misplaces the f levels of Pa, so the transitions from or to them are unreliable.", "The remaining notes are on the crystal's structure and ground state.", "The ground state's moments on protactinium are the spins alone, without the orbital moments that spin–orbit coupling brings. The real moments on protactinium, and their order, may be quite different, or they may vanish.", "The ground state's band edges weren't searched for again with spin–orbit coupling, so its gap with that may be too wide."]}, "run_times": {"this_property": ["HSE06 single point with band energies, 2 runs (24 atoms, 12 k-points, bands at 6 k-points, spin-polarised): 20 min each on 32 vCPUs (Intel Xeon).", "PBEsol+U single point, 2 runs (24 atoms, 4 k-points, spin-polarised): 30 s to 7.0 min each on 4 vCPUs (Intel Xeon).", "PBEsol+U search for the lowest filling of the orbitals (24 atoms, 4 k-points, spin-polarised, light settings): 7.8 min on 4 vCPUs (Intel Xeon).", "r²SCAN+rVV10 single point with independent-particle optics, 2 runs (24 atoms, 64 k-points, spin-polarised): 7.8 min (1 k-point for the optics, 87 empty bands) and 2.9 h (178 empty bands, k·p interpolation between the k-points) on 16 vCPUs (Intel Xeon).", "Together these used 72 vCPU-hours."]}}